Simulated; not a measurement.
{"formula": "CoSn3", "space_group": "I4_1/acd", "property": "relaxed structure and formation energy", "method": {"name": "r²SCAN", "program": "dft", "known_error": "On magnetic metals in our tests, it missed measured formation enthalpies by 0.08 eV per atom and volumes by 2% on average. Its competing phases and elements may have used one too. Put on one zero, their energies agreed within 0.13 meV per atom in nine of ten, but about one magnetic run in fifty ended in another state."}, "notes": ["A learned potential took the relaxation's first steps, and DFT finished it. No distortion of lower symmetry was looked for, except any that an order of spins or orbitals brings, so the crystal may be unstable against one.", "The values with spin–orbit coupling rest on a further run, with no atom moved and the spins started along c. All the others leave it out.", "The hull is built from a list of measured and predicted phases of these elements, in the same method. Most of those were relaxed by a learned potential and then loosely by DFT, which in a few left the potential's cell as it was.", "In our tests the cohesive energies of 22 transition metals missed by 0.4 eV per atom on average, and a compound carries its elements' errors in proportion.", "The states at the Fermi level are averaged over about 0.1 eV.", "A label such as Sn1 counts that element's sites, in the structure's order.", "The formation energy is relative to ferromagnetic fcc Co (lower in r²SCAN than its usual form) and grey Sn.", "r²SCAN puts the magnetic metals Cr, Fe and Co too low in energy beside many of their compounds, so one that has been made can seem unstable, most of all where that element is among its competing phases. In our tests, the formation energies of CoSb, Co₂P, Zr₂Co, HfCo₂, FeGe, FeSi and Cr₃Si lay about 0.1 to 0.2 eV per atom above measured ones, but those of Pt's alloys with Cr or Fe (CrPt₃, FePt, FePt₃ and Fe₃Pt) lay about as far below. r²SCAN puts grey tin, the reference for Sn, about 0.1 eV per atom too far below white tin, the metal (against the real difference in Mehl et al., arXiv:2010.07168). So a metal's formation energy can be about 0.1 eV too high for each Sn atom, as our fit to measured intermetallics also finds, with a wide scatter. That changes its energy above the hull only where elemental Sn is a competing phase.", "r²SCAN can give a metal moments that are too large, or that the real one lacks, and can choose the wrong order."], "values": {"formation_energy_eV_per_atom": 0.091, "energy_above_hull_meV_per_atom": 91, "cohesive_energy_eV_per_atom": 3.54, "band_gap_eV": 0.0, "states_at_fermi_level_per_eV_per_atom": 0.31, "unenhanced_sommerfeld_coefficient_mJ_per_K2_per_mol_of_atoms": 0.72, "density_g_per_cm3": 8.19, "volume_Å3_per_atom": 21.04, "magnetic_order": "antiferromagnetic", "kind_of_order_is_decided_in_this_method": true, "net_moment_μB_per_formula_unit": 0.0, "formation_energy_with_spin_orbit_eV_per_atom": 0.095, "band_gap_with_spin_orbit_eV": 0.0, "states_at_fermi_level_with_spin_orbit_per_eV_per_atom": 0.3, "dimensions_of_bonding": 3, "is_polar": false, "nearest_neighbours_Å": {"Co–Sn": 2.7}, "neighbours": {"Co": "8 Sn (2 at 2.70 and 6 at 2.71 Å) and 1 Co at 2.71 Å", "Sn1": "4 Co at 2.71 Å and 7 Sn (1 at 2.87, 2 at 3.09 and 4 at 3.32 Å)", "Sn2": "2 Co at 2.70 and 2.71 Å and 6 Sn (1 at 2.97, 1 at 3.09 and 4 at 3.20 Å)"}, "lowest_mixture_of_other_formulas": [{"formula": "Sn", "share_of_atoms": 0.75}, {"formula": "Co", "share_of_atoms": 0.25}], "energy_above_that_mixture_meV_per_atom": 91}, "measured": ["Measured on CoSn3 (phase not stated): band gap 0 eV (metallic, no gap)."], "structure": {"origin_choice": 2, "cell": {"a": 6.268, "c": 34.27}, "sites": [["Co", "16d", 0, 0.25, 0.3355], ["Sn", "16f", 0.162, 0.412, 0.125], ["Sn", "32g", 0.199, 0.0522, 0.0424]], "relaxed_in": "r²SCAN", "before_relaxation": {"source": "a calculated one from the Materials Project", "space_group": "I4_1/acd", "origin_choice": 2, "cell": {"a": 6.301, "c": 34.096}, "sites": [["Co", "16d", 0, 0.25, 0.3352], ["Sn", "16f", 0.1646, 0.4146, 0.125], ["Sn", "32g", 0.1802, 0.0678, 0.0424]]}}, "notes_on_the_results": {"notes": ["Another structure of this formula, one from the Materials Project in space group Cmce, is level with the crystal, and has nearly the same volume.", "The relaxed crystal is itself among the listed phases, one from the Materials Project, and the Materials Project or the COD lists a sample in its space group."]}, "run_times": {"relaxation_and_ground_state": ["The learned potential PET-OMat, first guess at the structure, which DFT may not use (32 atoms): 10 s on 4 vCPUs (AMD EPYC).", "r²SCAN single point, 27 runs: from 11 s (32 atoms, 64 k-points, light settings) to 2.4 min (64 atoms, 32 k-points, spin-polarised, light settings) on 16 vCPUs, summing to 22 min.", "r²SCAN relaxation, 4 runs (32 atoms, 72 k-points): from 28 s (6 steps) to 3.4 min (spin-polarised, 5 steps) on 16 vCPUs, summing to 6.1 min.", "r²SCAN single point, 10 runs (32 atoms, 64 k-points, spin-polarised, light settings): 7.3 to 21 min each on 32 vCPUs, summing to 2.3 h.", "r²SCAN single point, 8 runs (32 atoms, 64 k-points, spin-polarised, light settings): 2.9 to 14 min each on 16 vCPUs (AMD EPYC), summing to 47 min.", "r²SCAN single point, with its SCF unconverged, 3 runs (32 atoms, 64 k-points, spin-polarised, light settings): 11 to 18 min each on 16 vCPUs (AMD EPYC), summing to 44 min.", "r²SCAN single point with band energies (32 atoms, 128 k-points, bands at 94 k-points, spin-polarised): 3.0 min on 16 vCPUs (Intel Xeon).", "r²SCAN single point with density of states (32 atoms, 25 k-points, 200-point k-mesh for the density of states, spin-polarised): 61 s on 16 vCPUs (Intel Xeon).", "r²SCAN+SOC single point with density of states (32 atoms, 25 k-points, 200-point k-mesh for the density of states): 15 min on 16 vCPUs (AMD EPYC).", "Together these used 109 vCPU-hours."]}}